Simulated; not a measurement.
{"formula": "Li2TlNbS4", "space_group": "I-42m", "property": "band gap", "method": {"name": "HSE06, without phonons or spin–orbit coupling, but for the values that name the coupling", "program": "dft", "known_error": "In our tests on 150 semiconductors to which it gave 1 to 4 eV, HSE06 missed the measured gap by 0.3 eV on average, and was up to about 1 eV too narrow in ionic ones."}, "notes": ["The change that spin–orbit coupling makes to the gap is from HSE06 made self-consistent with it.", "Coordinates of k are in the reciprocal axes of the conventional cell."], "values": {"band_gap_eV": 2.44, "gap_type": "direct", "valence_top_at": "zone-boundary point k = (0.5, 0, 0.5)", "conduction_bottom_at": "zone-boundary point k = (0.5, 0, 0.5)", "least_direct_gap_eV": 2.44, "band_gap_with_spin_orbit_eV": 2.4, "least_direct_gap_with_spin_orbit_eV": 2.4}, "structure": {"cell": {"a": 6.698, "c": 8.506}, "sites": [["Li", "4d", 0, 0.5, 0.25], ["Tl", "2a", 0, 0, 0], ["Nb", "2b", 0, 0, 0.5], ["S", "8i", 0.1956, 0.1956, 0.3429]], "relaxed_in": "r²SCAN", "starting_structure": "a calculated one from the Alexandria database"}, "ground_state": {"method": "r²SCAN", "program": "dft", "energy_above_hull_meV_per_atom": 31, "band_gap_eV": 1.95, "band_gap_with_spin_orbit_eV": 1.93, "magnetic_order": "none"}, "run_times": {"this_property": ["HSE06 single point with band energies, 2 runs (8 atoms): 7 s (3×3×3 k-mesh, bands at 1 k-point) and 25 s (75 k-points, bands at 5 k-points) on 16 vCPUs (Intel Xeon).", "HSE06+SOC single point with band energies (8 atoms, 3×3×3 k-mesh, bands at 1 k-point): 57 s on 16 vCPUs (Intel Xeon).", "Together these used 24 vCPU-minutes."]}}